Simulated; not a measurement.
{"formula": "Ag3SbBr2F6", "space_group": "C2/m", "property": "spin–orbit splittings at the band edges", "method": {"name": "r²SCAN with spin–orbit coupling", "program": "dft", "known_error": "In our tests on 11 semiconductors with no atom heavier than tellurium, r²SCAN's split-off energies were typically 5% under the measured ones (in Carrier and Wei, arXiv:cond-mat/0403409), while its gaps are usually too narrow, and its spin splittings have had only one test against measurement (Sakano et al., arXiv:1205.3005)."}, "notes": ["The bands, and so the gap, were made self-consistent with spin–orbit coupling, with no atom moved.", "The crystal has an inversion, which with time reversal keeps every level twofold, so no band's spins are split.", "Coordinates of k are in the reciprocal axes of the conventional cell.", "The remaining notes are on the crystal's structure and ground state.", "r²SCAN puts Cu's and Ag's filled d levels too high, so such a compound's gap is typically 1 to 2 eV too narrow, and can close."], "values": {"r²SCAN_gap_without_the_coupling_eV": 1.84, "r²SCAN_gap_with_the_coupling_eV": 1.82, "valence_top_at": "zone-boundary point k = (1, 0, −0.5)", "conduction_bottom_at": "Γ", "valence_spin_splitting_meV": 0, "valence_spin_splitting_coefficient_α_eV_Å": 0, "conduction_spin_splitting_meV": 0, "conduction_spin_splitting_coefficient_α_eV_Å": 0}, "structure": {"cell": {"a": 13.752, "b": 7.054, "c": 4.722, "beta": 92.15}, "sites": [["Ag", "2a", 0, 0, 0], ["Ag", "4f", 0.25, 0.25, 0.5], ["Sb", "2d", 0, 0.5, 0.5], ["Br", "4i", 0.1865, 0, 0.1392], ["F", "4i", 0.3896, 0, 0.7284], ["F", "8j", 0.0602, 0.3072, 0.7266]], "relaxed_in": "r²SCAN", "starting_structure": "a calculated one from the Alexandria database"}, "ground_state": {"method": "r²SCAN", "program": "dft", "energy_above_hull_meV_per_atom": 2, "magnetic_order": "none"}, "notes_on_the_results": {"notes": ["Without the coupling, neither edge is a threefold level that lies clear of the other bands, so no split-off energy is given."]}, "run_times": {"this_property": ["r²SCAN+SOC single point with band energies (12 atoms, 48 k-points, with a search for the band edges over many further k-points): 15 s on 16 vCPUs (Intel Xeon)."]}}